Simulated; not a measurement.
{"formula": "Sr2IrAuC", "space_group": "P4/mmm", "property": "orbital make-up of the electronic states", "method": {"name": "r²SCAN, with Löwdin's projections of the states", "program": "our DFT code", "known_error": "In our tests on 61 crystals, our DFT code and VASP agreed within 0.05 eV on a centre and 1 point on a share nine times in ten, but another choice of orbitals often changes a share by 10 to 60% of itself, and typically moves a centre by 0.1 eV, or by 0.3 for an early metal's d and 0.7 for a metal's p."}, "notes": ["Our DFT code projects the states on free atoms' orbitals, made orthogonal by Löwdin's method, and our own script averages over energy, so counts and shares are approximate.", "A shell's centre is the mean energy of the middle 80% of its filled states, over all its element's atoms, and its marks are the means around their 10% and 90% points. Its count includes its share of the bonds, so a formally empty shell has one too.", "Energies are from the Fermi level, and states are counted down to −12 eV, or −17 for C 2p. A shell may have gaps between its marks, so its centre is a mean and needn't be a level. Weight in a distant band can pull a mark far out, and the centre too.", "Densities of states are of both spins, and are converged to about 5%, except beside narrow peaks and in dips. Those at the Fermi level are averaged over about 0.1 eV, so beside a steep edge they take in its tail.", "The rest of the states lies in shells that aren't named, such as most elements' outer s, or in no orbital, as between the atoms. Most metals' empty p shells aren't projected on, so their neighbours' counts and shares take in part of that weight.", "The empty d shell of Sr is projected on for the shares, and not for the counts.", "The d shell of Sr is wide enough to take in part of the neighbours' states, so its weight at the Fermi level can be too high.", "These states are calculated without spin–orbit coupling, which would split Au 5d and Ir 5d."], "values": {"filled_shells": {"Ir 5d": {"electrons_per_atom": 8.0, "centre_eV": -2.53, "lower_mark_eV": -5.1, "upper_mark_eV": -1.3}, "Au 5d": {"electrons_per_atom": 9.9, "centre_eV": -4.29, "lower_mark_eV": -4.5, "upper_mark_eV": -4.0}, "C 2p": {"electrons_per_atom": 3.6, "centre_eV": -3.21, "lower_mark_eV": -5.7, "upper_mark_eV": -0.8}}, "states_at_the_fermi_level_per_eV_per_atom": 0.33, "mean_states_per_eV_per_atom_in_ranges_from_the_fermi_level": {"−1.5 to 0 eV": 0.38, "−0.3 to 0 eV": 0.27, "0 to 0.3 eV": 0.39, "0 to 1.5 eV": 0.38}, "shares_at_the_fermi_level_percent": {"Sr 4d": 45, "Ir 5d": 18, "C 2p": 14, "Au 5d": 1, "the rest": 21}, "states_at_the_fermi_level_per_eV_per_atom_of_its_element": {"Sr 4d": 0.38, "Ir 5d": 0.3, "Au 5d": 0.025, "C 2p": 0.24}}, "structure": {"cell": {"a": 5.488, "c": 3.836}, "sites": [["Sr", "2e", 0, 0.5, 0.5], ["Ir", "1a", 0, 0, 0], ["Au", "1c", 0.5, 0.5, 0], ["C", "1b", 0, 0, 0.5]], "relaxed_in": "r²SCAN", "starting_structure": "a calculated one from the Alexandria database"}, "ground_state": {"method": "r²SCAN", "program": "our DFT code", "energy_above_hull_meV_per_atom": 25, "magnetic_order": "none"}, "notes_on_the_results": {"notes": ["Within 1.5 eV of the Fermi level the density of states, per eV and atom and averaged over about 0.1 eV, is highest (0.94) at the lower end of that range. Within 1.5 eV of the Fermi level it is lowest (0.22) at −0.55 eV."]}, "run_times": {"this_property": ["Our DFT code, r²SCAN single point with density of states, 2 runs (5 atoms, 441 k-points, 2,448-point k-mesh for the density of states): 27 to 30 s each on 4 vCPUs (AMD EPYC).", "Of these, the runs added for the analysis of the shells (methods run: r²SCAN) used 1.8 vCPU-minutes.", "Of these, the runs added for the analysis of the Fermi level (methods run: r²SCAN) used 2.0 vCPU-minutes.", "A calculation may also rest on runs that weren't added for it."]}}